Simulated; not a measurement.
{"material": "AlN with Y on 4.17% of the cation sites, stress-free", "series": ["AlN with 2 X on cation sites, in a cell of 48 formula units, stress-free: the element X changes", "Wurtzites with 2 Y on cation sites, in a cell of 48 formula units, stress-free: the host changes", "AlN with n Y on cation sites, in a cell of 48 formula units, stress-free: the number n changes"], "method": "Plane-wave PAW DFT in our DFT code, with static nuclei, in a neutral periodic cell of 48 formula units, Al46Y2N48. Structures were searched with the learned potential PET-MAD, which also proposed the steps, and relaxed on r²SCAN+rVV10's forces at the k-point (¼, ¼, ¼). Values in r²SCAN, PBEsol and LDA are each relaxed again in that functional, on its own lattice, and HSE06's are single points on the r²SCAN+rVV10 structures. Energies, gaps and charges are taken on four k-points that include Γ, after a search for lower electronic states, which also tries spin in the main method, and in the others if the gap is narrow. A gap is between the last filled and the first empty level there, a defect's included. The smooth cutoff is centred at 570 eV, or 510 eV in HSE06. The cell's size and c/a are free, and it keeps its hexagonal shape. The cations are in one fixed quasi-random arrangement. Coordinations are Hoppe's effective ones, with their weighted bond lengths. The dopants' and vacancies' sites aren't searched again in the reversed state, so it can differ in energy. Uniform reversal is a climbing elastic band on which the columns of atoms along c are held in step. The atoms are otherwise free. A barrier is its top over the starting state. That top wasn't tested for a second unstable direction, so a lower way may lie beside it. The polarisation is half the charge that a reversal moves along c, by Berry phases. Those phases, and the images' and the reversed state's energies, are at (¼, ¼, ¼). The steepest slope is the field along c at which the band's own path would run downhill throughout. Nothing is relaxed in a field, so it only estimates the intrinsic coercive field. Real films switch by nuclei and moving walls, at lower fields. The free path holds no atoms, and its barrier depends on the cell's size. It was searched with PET-MAD, on which its way between the saddles rests. The other methods have only the saddle that is highest in the main one.", "known_errors": ["The checks against measurements give mean differences, for r²SCAN+rVV10 unless another method is named. Our marks were set beforehand. A value's is in brackets, and changes between compositions or stresses have to be within 50% of their size, with 80% going the right way.", "The polarisation, against the remanent one of AlScN, AlBN, AlYN, AlGdN, GaScN and ZnMgO films: 7% off on 15 values (mark 10%); the changes are 37% off; 6 of 6 go the right way. This met our marks.", "The steepest slope of a uniform reversal's energy against its polarisation, in stress-free cells, against alloy films' coercive fields: 4.0 times as large on 9 values (mark 50%). This missed our marks. In clamped AlScN it's 6 times. Films switch by nuclei and moving walls.", "That slope's relative changes, against those of coercive fields: the changes are 39% off; 12 of 14 go the right way. This met our marks.", "Barriers have no measured values. Other dopants weren't checked, nor the effects of vacancies.", "VASP's r²SCAN+rVV10 differs by 1% on 6 barriers (of 228 meV per formula unit on average).", "In undoped crystals, on 24 barriers (of 409 meV per formula unit on average), the differences from the RPA are 3% for r²SCAN+rVV10, 4% for r²SCAN, 8% for PBEsol, 4% for LDA and 2% for HSE06.", "The free path is searched twice, the second time harder, and the lower sound one is kept. ", "Our DFT code warns that the Berry phases' mesh is coarse, but 2×2×4 k-points changed 7 polarisations by 0.2% at most.", "Another quasi-random arrangement of the dopants changed 12 uniform barriers by 4% on average, and 19 meV per formula unit at most."], "starting_state": {"r²SCAN+rVV10": {"a_A": 3.133, "c_A": 5.003, "c_over_a": 1.597, "mean_u": 0.3825, "least_and_most_buckling_of_a_column_A": [0.41, 0.63], "volume_per_cation_site_A3": 21.26, "by_element": {"Al": {"coordination": 4.0, "bond_A": 1.894, "bader_charge_e": 2.5}, "Y": {"coordination": 4.0, "bond_A": 2.178, "bader_charge_e": 1.97}, "N": {"coordination": 3.9, "bond_A": 1.898, "bader_charge_e": -2.48}}}, "gap_eV": {"r²SCAN+rVV10": 4.6, "HSE06": 5.39}}, "uniform_reversal": {"by the layered hexagonal structure": {"motion": "Each buckled layer flattens, and buckles the other way.", "barrier_meV_per_formula_unit": {"r²SCAN+rVV10": 224.9, "r²SCAN": 233.8, "PBEsol": 189.0, "LDA": 188.6, "HSE06": 221.0}, "polarisation_uC_per_cm2": {"r²SCAN+rVV10": 131.5, "r²SCAN": 131.3, "PBEsol": 130.4, "LDA": 132.5}, "steepest_slope_as_a_field_there_and_back_MV_per_cm": {"r²SCAN+rVV10": [30.4, 30.4], "r²SCAN": [31.1, 31.0], "PBEsol": [26.2, 26.3], "LDA": [26.6, 26.6]}, "reversed_state's_energy_meV_per_formula_unit": {"r²SCAN+rVV10": 0.0, "r²SCAN": 0.0, "PBEsol": 0.0, "LDA": 0.0}, "r²SCAN+rVV10": {"anions'_mean_travel_against_the_cations_A": 1.175, "effective_charge_of_an_anion_over_that_travel_e": -2.97, "images": {"charge_switched_uC_per_cm2": [0.0, 8.3, 21.4, 40.3, 67.2, 102.4, 132.0, 160.7, 196.1, 223.1, 242.2, 254.8, 263.1], "energy_meV_per_formula_unit": [0.0, 17.2, 68.4, 138.4, 201.6, 225.1, 221.8, 225.1, 201.3, 137.3, 66.4, 17.2, 0.0], "largest_force_left_eV_per_A": 0.07}}, "top": {"r²SCAN+rVV10": {"a_A": 3.301, "c_A": 4.265, "c_over_a": 1.292, "mean_u": 0.4758, "least_and_most_buckling_of_a_column_A": [0.07, 0.11], "volume_per_cation_site_A3": 20.12, "by_element": {"Al": {"coordination": 4.4, "bond_A": 1.937, "bader_charge_e": 2.52}, "Y": {"coordination": 4.9, "bond_A": 2.186, "bader_charge_e": 1.96}, "N": {"coordination": 4.3, "bond_A": 1.941, "bader_charge_e": -2.5}}}, "gap_eV": {"r²SCAN+rVV10": 3.66, "HSE06": 4.37}}}}, "lowest_free_path_found": {"search": "PET-MAD relaxed 10 paths, towards 1 reversed state. The one that was kept, by its r²SCAN+rVV10 top, began as the route by the layered hexagonal structure, taken by single columns. It has 22 high summits in PET-MAD, of which r²SCAN+rVV10 refined 1.", "barrier_meV_per_formula_unit": {"r²SCAN+rVV10": 83.3, "r²SCAN": 79.7, "PBEsol": 82.0, "LDA": 85.2, "HSE06": 80.4}, "r²SCAN+rVV10": {"barrier_eV_per_cell": 4.0, "barrier_over_the_lowest_uniform_one": 0.37, "columns_at_the_top": {"under a fifth of the way": 7, "on their way": 1, "over four fifths of the way": 16}}, "top": {"r²SCAN+rVV10": {"a_A": 3.141, "c_A": 5.075, "c_over_a": 1.616, "mean_u": 0.546, "least_and_most_buckling_of_a_column_A": [-0.66, 0.66], "volume_per_cation_site_A3": 21.68, "by_element": {"Al": {"coordination": 3.9, "bond_A": 1.889, "bader_charge_e": 2.5}, "Y": {"coordination": 4.0, "bond_A": 2.19, "bader_charge_e": 1.98}, "N": {"coordination": 3.9, "bond_A": 1.892, "bader_charge_e": -2.48}}}, "gap_eV": {"r²SCAN+rVV10": 4.13, "HSE06": 4.84}}}, "changes": {"from": "AlN, stress-free", "the barrier to uniform reversal by the layered hexagonal structure, in meV per formula unit": {"r²SCAN+rVV10": -1.3, "r²SCAN": -1.0, "PBEsol": -5.5, "LDA": -5.5, "HSE06": -2.6, "methods_agree_on_the_sign": "too close to tell"}, "the barrier on the lowest free path found, in meV per formula unit": {"r²SCAN+rVV10": -11.7, "r²SCAN": -11.7, "PBEsol": -10.5, "LDA": -10.8, "HSE06": -11.6, "methods_agree_on_the_sign": "yes"}, "the polarisation that reverses by the layered hexagonal structure, in μC/cm²": {"r²SCAN+rVV10": -3.5, "r²SCAN": -3.4, "PBEsol": -3.4, "LDA": -3.5, "methods_agree_on_the_sign": "yes"}}, "r²SCAN+rVV10_structure_at_the_top_by_the_layered_hexagonal_structure": {"cell_A": [[9.902, 0.0, 0.0], [0.0, 11.434, 0.0], [0.0, 0.0, 8.531]], "fractional_positions": {"Al": "0.9992 0.0025 0.9755; 0.1639 0.2536 0.9758; 0.0024 0.1673 0.2272; 0.1652 0.4193 0.2254; 0.9976 0.0001 0.4780; 0.1646 0.2574 0.4776; 0.0012 0.1674 0.7260; 0.1662 0.4190 0.7280; 0.9985 0.4995 0.9758; 0.1659 0.7458 0.9755; 0.0028 0.6662 0.2269; 0.1606 0.9125 0.2170; 0.9977 0.4992 0.4777; 0.1624 0.7456 0.4782; 0.0004 0.6646 0.7268; 0.1624 0.9137 0.7362; 0.3317 0.0018 0.9770; 0.5012 0.2509 0.9758; 0.3310 0.1734 0.2185; 0.4992 0.4122 0.2265; 0.5016 0.2541 0.4776; 0.3320 0.1724 0.7348; 0.4978 0.4159 0.7271; 0.3334 0.4999 0.9772; 0.4952 0.7498 0.9674; 0.3294 0.6668 0.2277; 0.5009 0.9180 0.2167; 0.3333 0.4996 0.4760; 0.5006 0.7479 0.4872; 0.3310 0.6649 0.7258; 0.5034 0.9174 0.7361; 0.6690 0.0017 0.9759; 0.8347 0.2478 0.9770; 0.6665 0.1666 0.2256; 0.8354 0.4099 0.2266; 0.6704 0.9996 0.4773; 0.8337 0.2472 0.4764; 0.6667 0.1670 0.7274; 0.8360 0.4124 0.7270; 0.6680 0.4929 0.9677; 0.8392 0.7537 0.9689; 0.8377 0.9221 0.2262; 0.6690 0.4945 0.4867; 0.8380 0.7535 0.4854; 0.6690 0.6653 0.7288; 0.8342 0.9198 0.7274", "Y": "0.3317 0.0011 0.4737; 0.6683 0.6653 0.2242", "N": "0.0008 0.0044 0.2115; 0.1637 0.2541 0.2117; 0.0029 0.1666 0.4666; 0.1642 0.4212 0.4631; 0.0016 0.0013 0.7171; 0.1655 0.2535 0.7169; 0.0009 0.1678 0.9622; 0.1663 0.4195 0.9658; 0.9968 0.5002 0.2140; 0.1662 0.7457 0.2123; 0.9977 0.6634 0.4678; 0.1459 0.9048 0.4590; 0.9992 0.4988 0.7150; 0.1657 0.7489 0.7164; 0.0001 0.6643 0.9612; 0.1633 0.9135 0.9690; 0.3306 0.0033 0.2013; 0.5003 0.2485 0.2119; 0.3321 0.1893 0.4611; 0.5017 0.4186 0.4671; 0.3313 0.0012 0.7328; 0.5007 0.2497 0.7168; 0.3316 0.1714 0.9666; 0.4973 0.4162 0.9618; 0.3347 0.5000 0.2166; 0.4802 0.7579 0.2070; 0.3330 0.6670 0.4688; 0.5196 0.9066 0.4615; 0.3327 0.4990 0.7123; 0.4980 0.7505 0.7216; 0.3311 0.6639 0.9600; 0.5023 0.9182 0.9656; 0.6688 0.0006 0.2119; 0.8356 0.2456 0.2163; 0.6651 0.1662 0.4642; 0.8343 0.4133 0.4671; 0.6670 0.0015 0.7167; 0.8336 0.2470 0.7126; 0.6674 0.1677 0.9647; 0.8364 0.4124 0.9619; 0.6680 0.4775 0.2087; 0.8544 0.7622 0.2108; 0.6694 0.6633 0.4837; 0.8341 0.9191 0.4676; 0.6681 0.4951 0.7201; 0.8367 0.7529 0.7177; 0.6689 0.6654 0.9518; 0.8342 0.9197 0.9612"}}, "run_times": ["one route's r²SCAN+rVV10 relaxations and elastic bands in our DFT code, with starts and steps from PET-MAD (96 atoms): 638 s on 4 vCPUs (AMD EPYC).", "a search for paths with PET-MAD, and its r²SCAN+rVV10 saddles in our DFT code, 2 runs (96 atoms): 2,067 to 5,155 s each on 16 vCPUs (AMD EPYC).", "r²SCAN+rVV10 single points in our DFT code, with a search for lower electronic states and Bader charges (96 atoms): 322 s on 16 vCPUs (AMD EPYC).", "the phases, bands and saddle relaxed again in r²SCAN, in our DFT code, with steps from PET-MAD (96 atoms): 416 s on 8 vCPUs (AMD EPYC).", "r²SCAN single points in our DFT code, with a search for lower electronic states (96 atoms): 150 s on 16 vCPUs (AMD EPYC).", "the phases, bands and saddle relaxed again in PBEsol, in our DFT code, with steps from PET-MAD (96 atoms): 479 s on 8 vCPUs (AMD EPYC).", "PBEsol single points in our DFT code, with a search for lower electronic states (96 atoms): 25 s on 16 vCPUs (AMD EPYC).", "the phases, bands and saddle relaxed again in LDA, in our DFT code, with steps from PET-MAD (96 atoms): 347 s on 8 vCPUs (AMD EPYC).", "LDA single points in our DFT code, with a search for lower electronic states (96 atoms): 41 s on 16 vCPUs (AMD EPYC).", "HSE06 single points in our DFT code, with a search for lower electronic states (96 atoms): 39 s on one H200.", "r²SCAN+rVV10 single points in our DFT code, with a search for lower electronic states and Berry phases (96 atoms): 282 s on 8 vCPUs (AMD EPYC).", "r²SCAN single points in our DFT code, with a search for lower electronic states and Berry phases (96 atoms): 211 s on 16 vCPUs (AMD EPYC).", "PBEsol single points in our DFT code, with a search for lower electronic states and Berry phases (96 atoms): 72 s on 16 vCPUs (AMD EPYC).", "LDA single points in our DFT code, with a search for lower electronic states and Berry phases (96 atoms): 61 s on 16 vCPUs (AMD EPYC)."]}